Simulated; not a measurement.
{"formula": "Sr3ScTi2O9", "space_group": "P-3m1", "property": "band gap", "method": {"name": "HSE06, without phonons or spin–orbit coupling", "program": "dft", "known_error": "In our tests HSE06 and r²SCAN disagreed on which magnets are half-metals, as on Co₂MnSi and Co₂FeSi, and we have no test of one spin's gap against measurement."}, "notes": ["HSE06 exaggerates a metal's splitting of the spins, and can make a half-metal of one that really has no such gap, or no moments.", "The calculation keeps the crystal's symmetry, so it could miss a gap that needs orbitals or charges to order, or atoms to pair.", "The remaining notes are on the crystal's structure and ground state.", "r²SCAN can give a metal moments that are too large, or that the real one lacks, and can choose the wrong order."], "caution": "The crystal's structure or ground state is in some doubt; see the notes after the results.", "values": {"band_gap_eV": 0.0, "gap_of_one_spin_eV": 4.4, "sizes_of_the_largest_moments_within_atomic_spheres_μB": {"O": 0.15}}, "structure": {"cell": {"a": 5.615, "c": 6.89}, "sites": [["Sr", "1a", 0, 0, 0], ["Sr", "2d", "1/3", "2/3", 0.3293], ["Sc", "1b", 0, 0, 0.5], ["Ti", "2d", "1/3", "2/3", 0.8314], ["O", "3e", 0.5, 0, 0], ["O", "6i", 0.1716, 0.8284, 0.6752]], "relaxed_in": "r²SCAN", "starting_structure": "a calculated one from the Alexandria database"}, "ground_state": {"method": "r²SCAN", "program": "dft", "energy_above_hull_meV_per_atom": 38, "band_gap_eV": 0.0, "magnetic_order": "ferromagnetic", "kind_of_order_is_decided_in_this_method": false}, "notes_on_the_results": {"notes": ["It is a half-metal in HSE06: the majority spin has a gap of 4.40 eV, with the Fermi level about 0.4 eV above the gap's lower edge.", "In r²SCAN it isn't a half-metal.", "The remaining notes are on the crystal's structure and ground state.", "The magnetic order is undecided, since the lowest states are too close to rank with confidence.", "The ground state's Fermi level lies about 0.3 eV below a gap of about 2.8 eV, with 1 hole between them for every 15 atoms. The crystal's carriers and moments are those of holes in its anions' p bands. A functional without exact exchange spreads such holes too far, and so can a hybrid on the same symmetric structure. A real crystal would probably trap them, on single anions or in bonds between two, and not be a magnetic metal."]}, "run_times": {"this_property": ["HSE06 single point with band energies (15 atoms, 100 k-points, bands at 7 k-points, spin-polarised): 96 s on 16 vCPUs (AMD EPYC).", "PBEsol+U single point (15 atoms, 18 k-points, spin-polarised): 13 s on 4 vCPUs (Intel Xeon).", "HSE06 single point (15 atoms, 100 k-points, spin-polarised): 56 s on 16 vCPUs (AMD EPYC).", "Together these used 41 vCPU-minutes."]}}